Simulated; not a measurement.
{"formula": "GaSnBi2", "space_group": "P4/mmm", "property": "plasma frequency and Fermi velocity", "method": {"name": "r²SCAN+rVV10", "program": "The DFT code and BoltzTraP2 26.3.1", "known_error": "In our tests on 28 metals, its plasma frequencies missed the measured ones by 13% in the median and were mostly too high, most of all in the magnets Fe and FeSn, at 1.7 and 2.6 times the measured."}, "notes": ["BoltzTraP2 interpolated the bands from 1100 irreducible k-points. The sums over the Fermi surface are at 300 K, without spin–orbit coupling. The plasma frequency is Drude's, unscreened. All electrons are taken to have one mean free path λ, which isn't calculated. Correlations that make electrons heavier are left out."], "structure": {"cell": {"a": 4.83, "c": 4.727}, "sites": [["Ga", "1a", 0, 0, 0], ["Sn", "1c", 0.5, 0.5, 0], ["Bi", "2e", 0, 0.5, 0.5]], "relaxed_in": "r²SCAN+rVV10", "starting_structure": "a calculated one from the Alexandria database"}, "values": {"plasma_frequency_eV": 8.08, "rms_fermi_velocity_1e5_m_per_s": 11.8, "resistivity_times_mean_free_path_1e-16_ohm_m2": 9.4, "lowest_plasma_frequency_eV": 7.53, "highest_plasma_frequency_eV": 8.35, "resistivity_times_mean_free_path_along_best_axis_1e-16_ohm_m2": 9.07, "resistivity_times_mean_free_path_along_worst_axis_1e-16_ohm_m2": 10.1}, "ground_state": {"method": "r²SCAN+rVV10", "program": "dft", "energy_above_hull_meV_per_atom": 218, "magnetic_order": "none"}, "notes_on_the_results": {"notes": ["The plasma frequency is 8.35 eV in the ab plane and 7.53 along c, with a root mean square of 8.08. On their own k-mesh, these sums have 0.49 states per eV and atom at the Fermi level.", "The resistivity times λ is 9.07 × 10⁻¹⁶ Ω m² in the ab plane and 10.1 along c, with a harmonic mean of 9.40.", "The remaining notes are on the crystal's structure and ground state.", "Spin–orbit coupling takes the ground state's density of states at the Fermi level from 0.52 to 0.63 per eV per atom."]}, "run_times": {"this_property": ["r²SCAN+rVV10 single point with band energies, 5 runs (4 atoms, 384 k-points): from 9 s (bands at 75 k-points) to 30 s (bands at 320 k-points) on 4 vCPUs (Intel Xeon), summing to 92 s.", "r²SCAN+rVV10 single point with band energies, 2 runs (4 atoms, 384 k-points): 7 s (bands at 448 k-points) and 19 s (bands at 1,100 k-points) on 16 vCPUs (Intel Xeon).", "BoltzTraP2, band interpolation and Boltzmann transport, 4 runs (4 atoms, 4 bands): from 11 s (448 irreducible k-points) to 21 s (1,100 irreducible k-points) on 4 vCPUs (AMD EPYC), summing to 57 s.", "Together these used 17 vCPU-minutes."]}}